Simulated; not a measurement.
{"series": "Core levels after a step on β-Si₃N₄(0001) with 6.0 NH₂ and 6.0 NH per nm²: first SiH(NMe₂)₃ binds at N–H and loses NMe₂ as HNMe₂; and in this step HY replaces the grafted group's NMe₂ with Y, releasing HNMe₂", "what_changes": "the molecule HY", "about": "These values are gathered from the members' own records, and the series may have further members that aren't given here. A pair of members is compared in the methods that have both. The methods disagree on it if two put it in opposite orders, each by more than any stated margin, and it's otherwise too close to tell if one is within that margin. Signs are counted likewise. A percentage is null where the mean size is within the margin. Agreement between methods doesn't show that they're right.", "quantities": [{"quantity": "Si 2p3/2 binding energy from the clean face's vacuum level, in eV", "methods_and_checks": ["Plane-wave PAW DFT in VASP 6.6.1, as the difference of total energies with and without a core hole, corrected on a surface for the hole's periodic images. Each functional takes the same structure, which r²SCAN+rVV10 in our DFT code relaxed, mostly from a learned potential's proposal. Each element's binding energies are tied to one measured line, so the functionals' agreement on their size shows little, and it's their changes between members that test them. The runs have a frozen core, and on our test molecules r²SCAN's 2p shifts of Al, Si, P and S were on average 6 to 7% larger than all-electron PySCF's, by up to 0.6 eV, and some metals' were off by as large a share or more. A small shift whose initial- and final-state parts nearly cancel can be off by a larger one. A member with unlike atoms of an element gives the sort that its note names. Unless the quantity names an element, that atom can be of another element from one member to the next, as the one that binds comes first. Outside metals each face has its own zero, its vacuum level, so a change of binding energy between faces includes that of their potentials, and spectra wouldn't show it as it stands. Members can differ in their site and coverage, and their own records have the known errors."], "members": [{"member": "NH₃", "note": "2p3/2 of Si in C2H9N2Si, bonded to H and 2 N, and to N of the surface; its sort is unchecked against measurements", "r²SCAN": 105.12, "HSE06": 105.14, "PBEsol": 105.01}, {"member": "N₂H₄", "note": "2p3/2 of Si in C2H10N3Si, bonded to H and 2 N, and to N of the surface; its sort is unchecked against measurements", "r²SCAN": 105.01, "HSE06": 105.05, "PBEsol": 104.9}], "agreement": {"margin": 0.1, "all methods": {"on_each_member's_sign": {"agree": 2, "disagree": 0}, "on_each_pair's_order": {"agree": 0, "disagree": 0, "too_close_to_tell": 1}}, "HSE06 against r²SCAN": {"on_each_member's_sign": {"agree": 2, "disagree": 0}, "on_each_pair's_order": {"agree": 0, "disagree": 0, "too_close_to_tell": 1}, "mean_difference": 0.03, "mean_absolute_difference_as_percent_of_the_mean_size": 0.0, "mean_absolute_difference_in_changes_between_members_as_percent_of_their_mean_size": 18.2}, "PBEsol against r²SCAN": {"on_each_member's_sign": {"agree": 2, "disagree": 0}, "on_each_pair's_order": {"agree": 1, "disagree": 0}, "mean_difference": -0.11, "mean_absolute_difference_as_percent_of_the_mean_size": 0.1, "mean_absolute_difference_in_changes_between_members_as_percent_of_their_mean_size": 0.0}}}, {"quantity": "N 1s binding energy from the clean face's vacuum level, in eV", "methods_and_checks": ["Plane-wave PAW DFT in VASP 6.6.1, as the difference of total energies with and without a core hole, corrected on a surface for the hole's periodic images. Each functional takes the same structure, which r²SCAN+rVV10 in our DFT code relaxed, mostly from a learned potential's proposal. Each element's binding energies are tied to one measured line, so the functionals' agreement on their size shows little, and it's their changes between members that test them. The runs have a frozen core, and on our test molecules r²SCAN's 2p shifts of Al, Si, P and S were on average 6 to 7% larger than all-electron PySCF's, by up to 0.6 eV, and some metals' were off by as large a share or more. A small shift whose initial- and final-state parts nearly cancel can be off by a larger one. A member with unlike atoms of an element gives the sort that its note names. Unless the quantity names an element, that atom can be of another element from one member to the next, as the one that binds comes first. Outside metals each face has its own zero, its vacuum level, so a change of binding energy between faces includes that of their potentials, and spectra wouldn't show it as it stands. Members can differ in their site and coverage, and their own records have the known errors."], "members": [{"member": "NH₃", "note": "1s of N in C2H9N2Si, bonded to 2 H and Si; its sort is unchecked against measurements", "r²SCAN": 402.78, "HSE06": 402.78, "PBEsol": 402.78}, {"member": "N₂H₄", "note": "1s of N in C2H10N3Si, bonded to 2 H and N; its sort is unchecked against measurements", "r²SCAN": 403.53, "HSE06": 403.58, "PBEsol": 403.48}], "agreement": {"margin": 0.1, "all methods": {"on_each_member's_sign": {"agree": 2, "disagree": 0}, "on_each_pair's_order": {"agree": 1, "disagree": 0}}, "HSE06 against r²SCAN": {"on_each_member's_sign": {"agree": 2, "disagree": 0}, "on_each_pair's_order": {"agree": 1, "disagree": 0}, "mean_difference": 0.025, "mean_absolute_difference_as_percent_of_the_mean_size": 0.0, "mean_absolute_difference_in_changes_between_members_as_percent_of_their_mean_size": 6.7}, "PBEsol against r²SCAN": {"on_each_member's_sign": {"agree": 2, "disagree": 0}, "on_each_pair's_order": {"agree": 1, "disagree": 0}, "mean_difference": -0.025, "mean_absolute_difference_as_percent_of_the_mean_size": 0.0, "mean_absolute_difference_in_changes_between_members_as_percent_of_their_mean_size": 6.7}}}, {"quantity": "C 1s binding energy from the clean face's vacuum level, in eV", "methods_and_checks": ["Plane-wave PAW DFT in VASP 6.6.1, as the difference of total energies with and without a core hole, corrected on a surface for the hole's periodic images. Each functional takes the same structure, which r²SCAN+rVV10 in our DFT code relaxed, mostly from a learned potential's proposal. Each element's binding energies are tied to one measured line, so the functionals' agreement on their size shows little, and it's their changes between members that test them. The runs have a frozen core, and on our test molecules r²SCAN's 2p shifts of Al, Si, P and S were on average 6 to 7% larger than all-electron PySCF's, by up to 0.6 eV, and some metals' were off by as large a share or more. A small shift whose initial- and final-state parts nearly cancel can be off by a larger one. A member with unlike atoms of an element gives the sort that its note names. Unless the quantity names an element, that atom can be of another element from one member to the next, as the one that binds comes first. Outside metals each face has its own zero, its vacuum level, so a change of binding energy between faces includes that of their potentials, and spectra wouldn't show it as it stands. Members can differ in their site and coverage, and their own records have the known errors."], "members": [{"member": "NH₃", "note": "1s of C in C2H9N2Si, bonded to 3 H and N; its sort is unchecked against measurements", "r²SCAN": 289.77, "HSE06": 289.78, "PBEsol": 289.71}, {"member": "N₂H₄", "note": "1s of C in C2H10N3Si, bonded to 3 H and N; its sort is unchecked against measurements", "r²SCAN": 290.04, "HSE06": 290.05, "PBEsol": 289.97}], "agreement": {"margin": 0.1, "all methods": {"on_each_member's_sign": {"agree": 2, "disagree": 0}, "on_each_pair's_order": {"agree": 1, "disagree": 0}}, "HSE06 against r²SCAN": {"on_each_member's_sign": {"agree": 2, "disagree": 0}, "on_each_pair's_order": {"agree": 1, "disagree": 0}, "mean_difference": 0.01, "mean_absolute_difference_as_percent_of_the_mean_size": 0.0, "mean_absolute_difference_in_changes_between_members_as_percent_of_their_mean_size": 0.0}, "PBEsol against r²SCAN": {"on_each_member's_sign": {"agree": 2, "disagree": 0}, "on_each_pair's_order": {"agree": 1, "disagree": 0}, "mean_difference": -0.065, "mean_absolute_difference_as_percent_of_the_mean_size": 0.0, "mean_absolute_difference_in_changes_between_members_as_percent_of_their_mean_size": 3.7}}}, {"quantity": "shift from the substrate's own line, of a surface atom that the species has changed, in eV", "methods_and_checks": ["Plane-wave PAW DFT in VASP 6.6.1, as the difference of total energies with and without a core hole, corrected on a surface for the hole's periodic images. Each functional takes the same structure, which r²SCAN+rVV10 in our DFT code relaxed, mostly from a learned potential's proposal. Each element's binding energies are tied to one measured line, so the functionals' agreement on their size shows little, and it's their changes between members that test them. The runs have a frozen core, and on our test molecules r²SCAN's 2p shifts of Al, Si, P and S were on average 6 to 7% larger than all-electron PySCF's, by up to 0.6 eV, and some metals' were off by as large a share or more. A small shift whose initial- and final-state parts nearly cancel can be off by a larger one. A member with unlike atoms of an element gives the sort that its note names. Unless the quantity names an element, that atom can be of another element from one member to the next, as the one that binds comes first. Outside metals each face has its own zero, its vacuum level, so a change of binding energy between faces includes that of their potentials, and spectra wouldn't show it as it stands. Members can differ in their site and coverage, and their own records have the known errors."], "members": [{"member": "NH₃", "note": "1s of surface N bonded to H and Si, and to Si of the species; its sort is unchecked against measurements", "r²SCAN": 0.72, "HSE06": 0.71, "PBEsol": 0.67}, {"member": "N₂H₄", "note": "1s of surface N bonded to H and Si, and to Si of the species; its sort is unchecked against measurements", "r²SCAN": 0.88, "HSE06": 0.88, "PBEsol": 0.82}], "agreement": {"margin": 0.1, "all methods": {"on_each_member's_sign": {"agree": 2, "disagree": 0}, "on_each_pair's_order": {"agree": 1, "disagree": 0}}, "HSE06 against r²SCAN": {"on_each_member's_sign": {"agree": 2, "disagree": 0}, "on_each_pair's_order": {"agree": 1, "disagree": 0}, "mean_difference": -0.005, "mean_absolute_difference_as_percent_of_the_mean_size": 0.6, "mean_absolute_difference_in_changes_between_members_as_percent_of_their_mean_size": 6.3}, "PBEsol against r²SCAN": {"on_each_member's_sign": {"agree": 2, "disagree": 0}, "on_each_pair's_order": {"agree": 1, "disagree": 0}, "mean_difference": -0.055, "mean_absolute_difference_as_percent_of_the_mean_size": 6.9, "mean_absolute_difference_in_changes_between_members_as_percent_of_their_mean_size": 6.3}}}]}